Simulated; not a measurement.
{"formula": "La5GaTe4", "space_group": "I4/m", "property": "optical response and colour of a metal", "method": {"name": "r²SCAN+rVV10", "program": "dft", "known_error": "In our tests on 21 metals, its reflectance near 633 nm missed the measured one by 4 percentage points in the median, but by 19 to 28 in copper, TiN and AuAl₂, and in an earlier test by 38 in VN."}, "notes": ["The spectrum is that of independent particles, without local fields or spin–orbit coupling. The free electrons' damping isn't calculated, but taken as 0.1 eV. The transitions between bands are smeared by 0.1 eV, and their lifetimes, which would smooth peaks and dips, are left out.", "A reflectance is a flat surface's at normal incidence, and the colour is that of its mirror reflection in daylight. They and ε are means over polarisations. The film is free-standing and has that mean ε, and the sunlight is AM1.5G. The sphere is far smaller than the wavelength, and a value for a range is a mean over photon energy. The dip is the lowest clear local minimum from 390 to 750 nm, and its place is only rough.", "r²SCAN+rVV10 misplaces the f levels of La, so the transitions from or to them are unreliable.", "The lowest plasmon is taken as the first energy at which ε₁ rises through zero with an ε₂ under 2, or under 5 if that zero is sharp. The strongest peak of energy loss can lie far higher. Over 8 eV ε₁ often grazes zero, so the plasmon can be many eV wide, and another zero could have counted. Its energy hasn't been tested against measurement."], "structure": {"cell": {"a": 10.19, "c": 6.437}, "sites": [["La", "2a", 0, 0, 0], ["La", "8h", 0.2146, 0.4033, 0], ["Ga", "2b", 0, 0, 0.5], ["Te", "8h", 0.095, 0.6968, 0]], "relaxed_in": "r²SCAN+rVV10", "starting_structure": "a calculated one from the Alexandria database"}, "values": {"unscreened_plasma_energy_of_free_electrons_eV": 2.97, "least_unscreened_plasma_energy_over_polarisations_eV": 2.82, "polarisation_of_plasmon_and_onset": "along c", "lowest_plasmon_eV": 10.69, "interband_onset_eV": null, "reflectance_percent": {"450 nm": 22, "550 nm": 28, "633 nm": 32, "650 nm": 33}, "permittivity_at_633_nm": {"ε1": 2.2, "ε2": 7.4}, "dip_in_reflectance": {"wavelength_nm": 480, "reflectance_percent": 20}, "interband_ε2": {"0.5 eV": 19, "0.75 eV": 11, "1 eV": 15, "1.25 eV": 11, "1.5 eV": 7.9, "2 eV": 7.1, "3 eV": 4.4, "5 eV": 7.8}, "colour_CIELAB": {"L*": 60, "a*": 4, "b*": 11, "C*": 12}, "sunlight_absorbed_by_an_opaque_piece_percent": 62, "daylight_through_a_10_nm_film_percent": 56, "width_of_hyperbolic_range_eV": 0.0, "absorption_of_a_small_sphere_in_water_um2_per_um3": {"400 to 700 nm": 17, "700 to 1350 nm": 12}, "mean_interband_ε2_from_800_to_2500_nm": 12}, "ground_state": {"method": "r²SCAN+rVV10", "program": "dft", "energy_above_hull_meV_per_atom": 5, "magnetic_order": "none"}, "notes_on_the_results": {"notes": ["The free electrons' plasma energy is 2.97 eV (2.8 across c and 3.3 along c). The plasmon is given for light polarised along c, where the crystal conducts best. That polarisation's ε₁ first rises through zero at 0.83 eV, but with an ε₂ of 13 that is too damped to count as a plasmon. The lowest zero that is sharp, or has little loss, is the plasmon at 10.69 eV.", "Up to 8 eV, the mean ε₂ of the transitions between bands has a local peak of 9.6 at 4.2 eV. For light polarised along c, the ε₂ of the transitions between bands is already over 1 at 0.3 eV, the lowest energy that is looked at, so no onset is given. A clear window, in which it stays under 1 just above the plasmon, is looked for only where the plasmon lies under 5 eV.", "Between 0.5 and 5 eV, a small sphere of it in water absorbs with its most prominent peak at 2.32 eV, where its cross-section for each volume is 22 μm² per μm³ and ε is 1.3 + 5.1i for the polarisation that absorbs most. By 5 eV that cross-section has risen further, to 49. The sphere's plasmon needs ε₁ near −3.5 and a small ε₂.", "From 6.18 eV to 6.44 eV, ε₁ is negative for one polarisation and positive for another, and that is the widest of several such stretches. But to count as hyperbolic it has to be larger in size than ε₂ in both, and no such range is 0.05 eV wide. Within that stretch it comes nearest at 6.24 eV, where ε is 0.52 + 7.4i across c and −0.11 + 7.4i along c."]}, "run_times": {"this_property": ["r²SCAN+rVV10 single point with independent-particle optics (10 atoms, 180 k-points, 149 empty bands, k·p interpolation between the k-points): 80 min on 4 vCPUs (AMD EPYC)."]}}